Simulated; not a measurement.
{"formula": "AgSn4Se8", "space_group": "R-3m", "property": "plasma frequency and Fermi velocity", "method": {"name": "r²SCAN+rVV10", "program": "The DFT code and BoltzTraP2 26.3.1", "known_error": "In our tests on 28 metals, its plasma frequencies missed the measured ones by 13% in the median and were mostly too high, most of all in the magnets Fe and FeSn, at 1.7 and 2.6 times the measured."}, "notes": ["BoltzTraP2 interpolated the bands from 85 irreducible k-points. The sums over the Fermi surface are at 300 K, without spin–orbit coupling. The plasma frequency is Drude's, unscreened. All electrons are taken to have one mean free path λ, which isn't calculated. Correlations that make electrons heavier are left out."], "values": {"plasma_frequency_eV": 2.73, "rms_fermi_velocity_1e5_m_per_s": 6.91, "resistivity_times_mean_free_path_1e-16_ohm_m2": 47.2, "lowest_plasma_frequency_eV": 2.13, "highest_plasma_frequency_eV": 2.98, "resistivity_times_mean_free_path_along_best_axis_1e-16_ohm_m2": 40.1, "resistivity_times_mean_free_path_along_worst_axis_1e-16_ohm_m2": 73.3}, "structure": {"cell": {"a": 7.74, "c": 19.505}, "sites": [["Ag", "3a", 0, 0, 0], ["Sn", "3b", 0, 0, 0.5], ["Sn", "9d", 0.5, 0, 0.5], ["Se", "6c", 0, 0, 0.2474], ["Se", "18h", 0.1642, 0.8358, 0.0848]], "relaxed_in": "r²SCAN+rVV10", "starting_structure": "a calculated one from the Alexandria database"}, "ground_state": {"method": "r²SCAN+rVV10", "program": "dft", "energy_above_hull_meV_per_atom": 2, "magnetic_order": "none"}, "notes_on_the_results": {"notes": ["The plasma frequency is 2.98 eV in the ab plane and 2.13 along c, with a root mean square of 2.73. On their own k-mesh, these sums have 0.15 states per eV and atom at the Fermi level.", "The resistivity times λ is 40.1 × 10⁻¹⁶ Ω m² in the ab plane and 73.3 along c, with a harmonic mean of 47.2."]}, "run_times": {"this_property": ["r²SCAN+rVV10 single point with band energies, 3 runs (13 atoms, 5×5×5 k-mesh): from 10 s (bands at 85 k-points) to 27 s (bands at 320 k-points) on 16 vCPUs (AMD EPYC), summing to 49 s.", "BoltzTraP2, band interpolation and Boltzmann transport, 2 runs (13 atoms, 4 bands): 3 s (32 irreducible k-points) and 3 s (85 irreducible k-points) on 4 vCPUs (AMD EPYC).", "Together these used 13 vCPU-minutes."]}}